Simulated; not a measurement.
{"formula": "Na2SrCl4", "space_group": "Cmcm", "property": "band gap", "method": {"name": "HSE06, without phonons or spin–orbit coupling, but for the values that name the coupling", "program": "dft"}, "caution": "The crystal's structure or ground state is in some doubt; see the notes after the results.", "structure": {"cell": {"a": 3.988, "b": 12.873, "c": 13.218}, "sites": [["Na", "8f", 0, 0.3701, 0.0631], ["Sr", "4c", 0, 0.1159, 0.25], ["Cl", "4a", 0, 0, 0], ["Cl", "4c", 0, 0.4551, 0.25], ["Cl", "8f", 0, 0.2771, 0.6207]], "relaxed_in": "r²SCAN+rVV10", "starting_structure": "a calculated one from the Alexandria database"}, "values": {"band_gap_eV": 6.48, "gap_type": "direct", "valence_top_at": "Γ", "conduction_bottom_at": "Γ", "least_direct_gap_eV": 6.48, "band_gap_with_spin_orbit_eV": 6.47}, "ground_state": {"method": "r²SCAN+rVV10", "program": "dft", "energy_above_hull_meV_per_atom": 29, "band_gap_eV": 5.64, "magnetic_order": "none"}, "notes_on_the_results": {"notes": ["The gap with spin–orbit coupling is HSE06's, less the 0.01 eV that the coupling takes from the gap in r²SCAN on this structure.", "The remaining notes are on the crystal's structure and ground state.", "Learned potentials relaxed some other structures of this formula and put them higher, and DFT didn't calculate them, so one may still be lower."], "on_the_method": {"known_error": "In our tests on 19 halides to which it gave over 6 eV, HSE06 was 2 eV narrower than the measured gap on average."}}, "run_times": {"this_property": ["HSE06 single point with band energies (14 atoms, 20 k-points, bands at 4 k-points): 22 s on 16 vCPUs (Intel Xeon).", "r²SCAN single point, 2 runs (14 atoms): 11 s (40 k-points) and 40 s (180 k-points) on 4 vCPUs (Intel Xeon).", "r²SCAN single point with band energies (14 atoms, 40 k-points, bands at 50 k-points): 10 s on 16 vCPUs (Intel Xeon).", "r²SCAN single point with band energies, 2 runs (14 atoms, 40 k-points): 12 s (bands at 7 k-points) and 18 s (bands at 15 k-points) on 4 vCPUs (Intel Xeon).", "r²SCAN+SOC single point with band energies (14 atoms, 40 k-points, with a search for the band edges over many further k-points): 21 s on 16 vCPUs (Intel Xeon).", "Together these used 20 vCPU-minutes.", "Of these, the runs added for a study of the band edges with spin–orbit coupling (methods run: r²SCAN, r²SCAN+SOC) used 14 vCPU-minutes.", "A calculation may also rest on runs that weren't added for it."]}}